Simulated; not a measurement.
{"formula": "AgBiS2", "space_group": "R-3m", "property": "point defect", "of": {"defect": "Dy on Bi's site"}, "method": {"name": "HSE06 supercell at one k-point, with the atoms held where r²SCAN left them after a search in PBEsol, and corrected for its size, with the 4f electrons of Dy held in the core, as many as Dy³⁺ has", "program": "VASP 6.6.1, with our DFT code for the band gap and the permittivities, and pydefect 0.10.1 for the correction", "known_error": "This sort of defect wasn't checked systematically, but donors' levels deeper than 0.1 eV were 0.3 eV from measured ones on average, and anion vacancies' 0.5 eV; any level at which the 4f shell of Dy gains or loses an electron is missing, and so is any charge that needs one."}, "notes": ["Charges from +2 to −2 were calculated, in a supercell of 48 atoms whose images lie 10.5 Å apart. There, at one mean-value k-point, away from Γ, VASP relaxed 16 defect structures with PBEsol, and then, with r²SCAN, the best at each charge that the defect held. A relaxation stops, often at its first step in the second functional, once it is predicted to gain under 4 meV more in the first or 8 meV in the second, and that gain is counted. One that runs out of steps may have up to 50 meV left. The size correction (after Kumagai and Oba) uses a static permittivity of 34 to 116 by axis.", "The 4f electrons of Dy are held in the core, so any band edge, level or trapping that they would bring is left out.", "An electron that might trap itself beside it wasn't sought. Only the nearest neighbours are listed, so longer bonds may be left out.", "The remaining notes are on the crystal's structure and ground state.", "A measured crystal that otherwise matches it is reported with a distortion to a lower symmetry, which the calculated one lacks.", "A real form can lie above another if it is made at high pressure or temperature. DFT can also misrank two forms, as r²SCAN puts rutile above anatase, and hcp Co above bcc.", "r²SCAN puts Cu's and Ag's filled d levels too high, so such a compound's gap is typically 0.6 to 1.1 eV too narrow, and can close.", "With spin–orbit coupling a gap in r²SCAN is usually too narrow, so it needn't be nearer the real one than the gap without."], "structure": {"cell": {"a": 4.027, "c": 19.014}, "sites": [["Ag", "3a", 0, 0, 0], ["Bi", "3b", 0, 0, 0.5], ["S", "6c", 0, 0, 0.2524]], "relaxed_in": "r²SCAN", "starting_structure": "a measured one from the Crystallography Open Database"}, "values": {"host_band_gap_eV": 1.11, "stable_charges": [0], "transition_levels": []}, "ground_state": {"method": "r²SCAN", "program": "our DFT code", "energy_above_hull_meV_per_atom": 10, "magnetic_order": "none"}, "notes_on_the_results": {"notes": ["VASP then ran HSE06 on one of the defect's structures and on the perfect cell, with the atoms held. Those are the states that were stable in r²SCAN or might become so, and the hybrid hasn't tested any other charge. The valence-band top is the perfect cell's highest level, moved by r²SCAN's step from its k-point to the true top, and the gap of 1.1 eV is HSE06's by our DFT code. These values leave out spin–orbit coupling, which narrows the ground state's gap by 0.42 eV.", "The defect is neutral at every Fermi level, with no level found in the gap. No positive state was found to be stable in the gap. No negative state was found to be stable in the gap.", "Counting from the valence-band top, the study from r²SCAN's energies, in the same gap, has no level in the gap.", "At a charge of 0, it has 6 S at 2.77 Å, where Bi had 6 S at 2.84 Å.", "The remaining notes are on the crystal's structure and ground state.", "The crystal's relaxation began in space group P-3m1 with 12 atoms in the primitive cell, and ended within 0.03 Å of the higher symmetry of space group R-3m.", "The crystal lies 10 meV per atom above another structure of this formula, one from our own calculations in space group P3_121."]}, "run_times": {"this_property": ["Our DFT code, r²SCAN single point (4 atoms, 108 k-points): 5 s on 4 vCPUs (AMD EPYC).", "Our DFT code, HSE06 single point with band energies (4 atoms, 196 k-points, bands at 6 k-points): 70 s on 16 vCPUs (AMD EPYC).", "Our DFT code, HSE06 single point (4 atoms, 196 k-points): 15 s on 16 vCPUs (AMD EPYC).", "Our DFT code, r²SCAN single point with band energies (4 atoms, 196 k-points, bands at 4 k-points): 6 s on 4 vCPUs (AMD EPYC).", "Our DFT code, r²SCAN DFPT Γ-point phonons, permittivity and Born charges with their ground state (4 atoms, 196 k-points, 784-point k-mesh for the density and further k-points of its own for the field's response): 71 s on 4 vCPUs (AMD EPYC).", "Our DFT code, r²SCAN DFPT Γ-point phonons with their ground state (4 atoms, 864 k-points): 16 s on 16 vCPUs (AMD EPYC).", "pydefect, finite-size charge corrections, 13 runs: 2 s each on 4 vCPUs, summing to 26 s.", "Its runs, timed or not, include those on the perfect crystal, and the semilocal search for the defect's structures."]}}